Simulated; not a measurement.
{"material": "amorphous Hf₄₂Ti₂₄Si₁₉Al₁₅ oxide", "family": "amorphous high-κ oxides", "design": {"base": "Hf", "second": "Si", "second_percent": 19, "third": "Ti", "third_percent": 24, "fourth": "Al", "fourth_percent": 15, "nitrogen": 0}, "nominal_atomic_percent": {"Al": 5.13, "Hf": 14.36, "O": 65.81, "Si": 6.5, "Ti": 8.21}, "method": "The learned potential PET-MAD-S 1.6 cooled 6 melts of about 99 atoms (starting temperature 3800 to 4200 K) at 83 to 93 K/ps, with its pressure corrected to DFT's, to 45% of their starting temperature, and then to 300 K in a few ps. r²SCAN+rVV10 then relaxed each glass's atoms and volume at 0 K. Springs kept the hot anions from pairing. So fast a quench leaves more disorder than a real glass has, and the composition may really crystallise or unmix. VASP then calculated the cells in r²SCAN+rVV10 at one k-point, without spin. A learned potential proposes how the ions follow a strain or a field, and directions in which it slides are pinned. That can leave one cell's modulus a fifth too high. The moduli are Voigt's averages, an upper bound. Neighbours are counted within 1.32 times the cation's usual distance to its three nearest anions, and their means are over the cations. The mean bond length averages each kind of bond's median. The formation energy is from the elements' crystals and molecules, with no correction. The electrons' responses are plain r²SCAN's. The spectrum is of independent electrons on a finer mesh, with the empty bands raised by HSE06's shift. Tauc's line is fitted where α is 30,000 to 200,000 per cm, and no gap is given where it ends well below the cells' lowest transitions. The index is at 633 nm, from ε∞ in a finite field, with that spectrum's dispersion.", "check_against_measurements": {"summary": "Against measurements on dense films and bulk glasses of oxides and oxynitrides, this method's mean error, and its root-mean-square error in a change, were: density 1% low and 5% (45 cases); Young's modulus 18% low and 21% (29 cases); index 1% high and 3% (34 cases); dielectric constant κ 3% low and 37% (76 cases); Tauc gap 13% low and 23% (31 cases, and 1 with no value). Over amorphous materials of all sorts, they were 1% high and 2% for 50 bond lengths, and 1% high and 13% for 53 coordination numbers. No formation energy or thermal conductivity was compared.", "properties": {"density": {"bar": "met", "least_change_taken_as_resolved": "12%"}, "Young's modulus": {"bar": "missed, with an error in a change of 21% (23% among films), against a bar of 11% and 64% for predicting no change", "least_change_taken_as_resolved": "26%"}, "refractive index": {"bar": "missed, with an error in a change of 4.1% among films, against a bar of 3.5% and 19% for predicting no change", "least_change_taken_as_resolved": "7%"}, "dielectric constant κ": {"bar": "missed, with an error in a change of 37% (45% among films), against a bar of 15% and 90% for predicting no change", "least_change_taken_as_resolved": "57%"}, "Tauc gap": {"bar": "missed, with an error in a change of 23%, against a bar of 9% and 39% for predicting no change", "least_change_taken_as_resolved": "26%"}, "mean bond length": {"bar": "missed, with an error in a change of 2.7% among films, against a bar of 2% and 22% for predicting no change", "least_change_taken_as_resolved": "4%"}, "mean coordination number": {"bar": "missed, with an error in a change of 13% (15% among films), against a bar of 10% and 69% for predicting no change", "least_change_taken_as_resolved": "17%"}}}, "density_g_per_cm3": {"mean": 5.931, "standard_error": 0.098, "cells": 6}, "youngs_modulus_gpa": {"mean": 121.199, "standard_error": 4.821, "cells": 5}, "refractive_index": {"mean": 1.979, "standard_error": 0.025, "cells": 4}, "static_dielectric_constant": {"mean": 14.734, "standard_error": 1.25, "cells": 4}, "tauc_gap_ev": {"mean": 4.346, "standard_error": 0.161, "cells": 4}, "mean_coordination": {"mean": 5.429, "standard_error": 0.034, "cells": 6}, "mean_bond_length_angstrom": {"mean": 1.957, "standard_error": 0.004, "cells": 6}, "formation_energy_ev_per_atom": {"mean": -3.386, "standard_error": 0.004, "cells": 6}, "neighbours": {"Al": {"O": {"number": 4.533, "median_distance_angstrom": 1.794}}, "Hf": {"O": {"number": 6.424, "median_distance_angstrom": 2.108}}, "O": {"Al": {"number": 0.348, "median_distance_angstrom": 1.794}, "Hf": {"number": 1.396, "median_distance_angstrom": 2.108}, "Si": {"number": 0.409, "median_distance_angstrom": 1.632}, "Ti": {"number": 0.665, "median_distance_angstrom": 1.923}}, "Si": {"O": {"number": 4.103, "median_distance_angstrom": 1.632}}, "Ti": {"O": {"number": 5.306, "median_distance_angstrom": 1.923}}}, "spectrum": {"note": "Near and below the gap it includes the defect states that so fast a quench leaves.", "photon_energy_ev": [3.3, 3.8, 4.3, 4.8, 5.3, 5.8, 6.3, 6.8, 7.3], "epsilon_2": [0.0, 0.0, 0.014, 0.226, 0.903, 1.659, 2.122, 2.364, 2.897]}, "notes_on_the_results": {"remarks": ["Cell 4 gave no elastic constants. They came out unstable, which this method's noise can cause.", "HSE06's highest filled and lowest empty levels at Γ, which may be a defect's, lie 4.15, 4.51, 4.27, 4.46 eV apart in the cells. It puts the six levels on each side of the gap 1.26 eV further apart, on average, than r²SCAN does.", "Tauc's line is fitted to the cells' mean r²SCAN spectrum of independent electrons, raised by that much, where α is 30,000 to 200,000 cm⁻¹. α first reaches 10,000 cm⁻¹ at 4.65 eV and 100,000 cm⁻¹ at 5.30 eV.", "The cells' own indices are 2.050, 1.936, 1.958, 1.970, and those cells' mean density is 5.926 g/cm³."]}, "run_times": ["melt and quench on the learned potential PET-MAD-S 1.6 (with VASP's single points, to correct its pressure), 6 runs (97 to 100 atoms): 4,872 to 9,460 s each on 4 vCPUs (AMD EPYC).", "r²SCAN+rVV10 relaxation in VASP, 6 runs (97 to 100 atoms): 485 to 1,251 s each on 16 vCPUs (AMD EPYC).", "r²SCAN response to a field in VASP, 4 runs (97 to 100 atoms): 781 to 2,022 s each on 16 vCPUs (AMD EPYC, Intel Xeon).", "r²SCAN+rVV10 force constants in VASP, 4 runs (97 to 100 atoms): 426 to 849 s each on 16 vCPUs (AMD EPYC, Intel Xeon).", "r²SCAN+rVV10 elastic constants in VASP, 5 runs (97 to 100 atoms): 1,238 to 1,888 s each on 16 vCPUs (AMD EPYC, Intel Xeon).", "HSE06 levels in VASP, 4 runs (97 to 100 atoms): 225 to 283 s each on 16 vCPUs (AMD EPYC).", "r²SCAN optical spectrum in VASP, 4 runs (97 to 100 atoms): 428 to 1,143 s each on 16 vCPUs (AMD EPYC, Intel Xeon).", "r²SCAN+rVV10 elastic constants in VASP, with no result: 3,139 s on 16 vCPUs (AMD EPYC)."]}